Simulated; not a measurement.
{"formula": "NaLuP2Se6", "space_group": "P-31c", "property": "relaxed structure and formation energy", "method": {"name": "r²SCAN+rVV10", "program": "dft", "known_error": "On layered crystals in our tests, it missed measured formation enthalpies by 0.08 eV per atom and volumes by 1.9% on average. Its competing phases and elements may have used any of our builds. Put on one zero, their energies agreed within 0.13 meV per atom in nine of ten, but about one magnetic run in fifty ended in another state."}, "notes": ["A learned potential took the relaxation's first steps, and DFT finished it. No distortion of lower symmetry was looked for, except any that an order of spins or orbitals brings, so the crystal may be unstable against one.", "The hull is built from a list of measured and predicted phases of these elements, in the same method. Most of those were relaxed by a learned potential and then loosely by DFT, which in a few left the potential's cell as it was.", "Through its 6 Se, Na shares edges with 3 Lu, and corners with 6 P. Through its 6 Se, Lu shares edges with 3 Na, and corners with 6 P. Through its 3 Se, P shares corners with 3 Na and 3 Lu.", "Our list of phases has no other structure of this formula, so none was compared.", "The gap in r²SCAN+rVV10 is typically 20 to 30% too narrow, by our tests."], "structure": {"cell": {"a": 6.663, "c": 13.446}, "sites": [["Na", "2c", "1/3", "2/3", 0.25], ["Lu", "2a", 0, 0, 0.25], ["P", "4f", "1/3", "2/3", 0.6667], ["Se", "12i", 0.0331, 0.3399, 0.6177]], "relaxed_in": "r²SCAN+rVV10", "before_relaxation": {"source": "a guess, made by putting other elements into another crystal's structure, and relaxing or resizing it with learned potentials", "space_group": "P-31c", "cell": {"a": 6.693, "c": 14.27}, "sites": [["Na", "2c", "1/3", "2/3", 0.25], ["Lu", "2a", 0, 0, 0.25], ["P", "4f", "1/3", "2/3", 0.6715], ["Se", "12i", 0.0333, 0.3428, 0.6248]]}}, "values": {"formation_energy_eV_per_atom": -0.858, "energy_above_hull_meV_per_atom": 0, "cohesive_energy_eV_per_atom": 3.76, "band_gap_eV": 2.51, "gap_is_direct": false, "least_direct_gap_eV": 2.53, "density_g_per_cm3": 4.71, "volume_Å3_per_atom": 25.85, "magnetic_order": "none", "dimensions_of_bonding": 2, "is_polar": false, "nearest_neighbours_Å": {"P–Se": 2.2, "Lu–Se": 2.8, "Na–Se": 3.0}, "neighbours": {"Na": "6 Se at 3.00 Å [NaSe₆ octahedron]", "Lu": "6 Se at 2.80 Å [LuSe₆ octahedron, angles 84 to 102°]", "P": "3 Se at 2.20 Å and 1 P at 2.24 Å", "Se": "1 P at 2.20 Å, 1 Lu at 2.80 Å and 1 Na at 3.00 Å"}, "shortest_distances_of_other_pairs_Å": {"Na–Lu": 3.85}, "lowest_mixture_of_other_formulas": [{"formula": "LuPSe4", "space_group": "P2_1/c", "share_of_atoms": 0.4, "formation_energy_eV_per_atom": -0.926, "structure_is_by_analogy": true}, {"formula": "NaPSe3", "space_group": "P3_121", "share_of_atoms": 0.333, "formation_energy_eV_per_atom": -0.534, "structure_is_by_analogy": true}, {"formula": "PSe", "space_group": "P2_1/c", "share_of_atoms": 0.133, "formation_energy_eV_per_atom": -0.082, "structure_is_from": "the Materials Project"}, {"formula": "NaLuSe2", "space_group": "R-3m", "share_of_atoms": 0.133, "formation_energy_eV_per_atom": -1.934, "structure_is_by_analogy": true}], "energy_above_that_mixture_meV_per_atom": -40}, "notes_on_the_results": {"notes": ["The strongest bonds, judged by their lengths, form layers, and the shortest contact between those is Se–Se at 3.83 Å.", "The formation energy is relative to bcc Na, hcp Lu (ferromagnetic in r²SCAN+rVV10, unlike the real metal; the moments lower that metal by about 25 meV per Lu atom), black P (measured enthalpies usually start from red P or else from white P, which lies higher) and trigonal Se.", "No moments survive from a start with parallel spins.", "The band gap is indirect, from M to a point near k = (0.6, −0.3, 0.14). At their nearest, the two edges' k-points lie 0.30 Å⁻¹ apart. The least direct gap lies at a point near k = (0.6, −0.25, 0.14). Here k is in the reciprocal axes of the conventional cell."]}, "run_times": {"relaxation_and_ground_state": ["The learned potential PET-MAD, first guess at the structure, which DFT may not use (20 atoms): 11 s on 4 vCPUs (AMD EPYC).", "r²SCAN+rVV10 single point (20 atoms, 32 k-points, spin-polarised): 10 s on 16 vCPUs (Intel Xeon).", "r²SCAN+rVV10 relaxation, 2 runs (20 atoms): 14 s (32 k-points, 7 steps) and 16 s (108 k-points, 2 steps) on 16 vCPUs (Intel Xeon).", "r²SCAN+rVV10 single point with band energies, 3 runs (20 atoms, 32 k-points): from 7 s (bands at 32 k-points) to 26 s (bands at 39 k-points) on 16 vCPUs, summing to 41 s.", "Together these used 22 vCPU-minutes."]}}